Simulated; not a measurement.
{"formula": "Ba2Pd6AlB", "space_group": "R-3m", "property": "orbital make-up of the electronic states", "method": {"name": "r²SCAN, with Löwdin's projections of the states", "program": "our DFT code", "known_error": "In our tests on 61 crystals, our DFT code and VASP agreed within 0.05 eV on a centre and 1 point on a share nine times in ten, but another choice of orbitals often changes a share by 10 to 60% of itself, and typically moves a centre by 0.1 eV, or by 0.3 for an early metal's d and 0.7 for a metal's p."}, "notes": ["Our DFT code projects the states on free atoms' orbitals, made orthogonal by Löwdin's method, and our own script averages over energy, so counts and shares are approximate.", "A shell's centre is the mean energy of the middle 80% of its filled states, over all its element's atoms, and its marks are the means around their 10% and 90% points. Its count includes its share of the bonds, so a formally empty shell has one too.", "Energies are from the Fermi level, and states are counted down to −12 eV, or −17 for Ba 5p, Al 3p and B 2p. A shell may have gaps between its marks, so its centre is a mean and needn't be a level. Weight in a distant band can pull a mark far out, and the centre too.", "Densities of states are of both spins, and are converged to about 5%, except beside narrow peaks and in dips. Those at the Fermi level are averaged over about 0.1 eV, so beside a steep edge they take in its tail.", "The rest of the states lies in shells that aren't named, such as most elements' outer s, or in no orbital, as between the atoms. Most metals' empty p shells aren't projected on, so their neighbours' counts and shares take in part of that weight.", "The empty d shell of Ba is projected on for the shares, and not for the counts.", "The d shell of Ba is wide enough to take in part of the neighbours' states, so its weight at the Fermi level can be too high.", "These states are calculated without spin–orbit coupling, which would split Ba 5p."], "values": {"filled_shells": {"Ba 5p": {"electrons_per_atom": 5.9, "centre_eV": -13.41, "lower_mark_eV": -13.7, "upper_mark_eV": -12.3}, "Pd 4d": {"electrons_per_atom": 9.4, "centre_eV": -3.05, "lower_mark_eV": -4.7, "upper_mark_eV": -1.8}, "Al 3p": {"electrons_per_atom": 2.3, "centre_eV": -2.67, "lower_mark_eV": -6.2, "upper_mark_eV": -0.6}, "B 2p": {"electrons_per_atom": 2.5, "centre_eV": -3.99, "lower_mark_eV": -6.0, "upper_mark_eV": -0.4}}, "states_at_the_fermi_level_per_eV_per_atom": 0.42, "mean_states_per_eV_per_atom_in_ranges_from_the_fermi_level": {"−1.5 to 0 eV": 0.33, "−0.3 to 0 eV": 0.37, "0 to 0.3 eV": 0.39, "0 to 1.5 eV": 0.42}, "shares_at_the_fermi_level_percent": {"Pd 4d": 26, "B 2p": 22, "Ba 5d": 15, "Al 3p": 12, "the rest": 26}, "states_at_the_fermi_level_per_eV_per_atom_of_its_element": {"Ba 5d": 0.31, "Pd 4d": 0.18, "Al 3p": 0.49, "B 2p": 0.91}}, "structure": {"cell": {"a": 6.033, "c": 18.635}, "sites": [["Ba", "6c", 0, 0, 0.2783], ["Pd", "18h", 0.1545, 0.8455, 0.1095], ["Al", "3a", 0, 0, 0], ["B", "3b", 0, 0, 0.5]], "relaxed_in": "r²SCAN", "starting_structure": "a calculated one from the Alexandria database"}, "ground_state": {"method": "r²SCAN", "program": "our DFT code", "energy_above_hull_meV_per_atom": 89, "magnetic_order": "none"}, "notes_on_the_results": {"notes": ["Within 1.5 eV of the Fermi level the density of states, per eV and atom and averaged over about 0.1 eV, is highest (0.95) at the lower end of that range. Within 1.5 eV of the Fermi level it is lowest (0.10) at −0.90 eV."]}, "run_times": {"this_property": ["Our DFT code, r²SCAN single point with density of states, 2 runs (10 atoms, 7×7×7 k-mesh, 13×13×13 k-mesh for the density of states): 15 to 43 s each on 16 vCPUs.", "Of these, the runs added for the analysis of the shells (methods run: r²SCAN) used 4.0 vCPU-minutes.", "Of these, the runs added for the analysis of the Fermi level (methods run: r²SCAN) used 11 vCPU-minutes.", "A calculation may also rest on runs that weren't added for it."]}}